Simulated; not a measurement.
{"formula": "Cs3Na2CuF9", "space_group": "P-3m1", "property": "magnetic ground state among collinear orders", "method": {"name": "r²SCAN", "program": "dft", "known_error": "On oxides and halides that come out as metals without a U in our tests, it told rightly whether a magnet has a net moment or is an antiferromagnet in 25 of 44, and gave moments to 32 of 38 that have no magnetic order. Its competing phases and elements may have used any of our builds. Put on one zero, their energies agreed within 0.13 meV per atom in nine of ten, but about one magnetic run in fifty ended in another state."}, "notes": ["The moments are spins alone, and a site's is that within a sphere whose radius is about 0.4 of its atom's shortest bond.", "A label such as F1 counts that element's sites, in the structure's order.", "The polarisation is averaged over about 0.1 eV.", "Without a U, r²SCAN can turn an insulating oxide or halide with moments into a metal.", "r²SCAN can give a metal moments that are too large, or that the real one lacks, and can choose the wrong order."], "caution": "Some of these results are doubtful; see the notes after them.", "values": {"magnetic_order": "ferromagnetic", "kind_of_order_is_decided_in_this_method": true, "net_moment_μB_per_formula_unit": 2.6, "magnetisation_T": 0.12, "site_moments_μB": {"Cu": 1.11, "F1": 0.26, "F2": 0.11}, "spin_polarisation_at_fermi_level_percent": 12, "list_of_orders": [{"order": "parallel spins", "energy_meV_per_magnetic_atom": 0}, {"order": "spins opposed in 1/3 of the Cu–Cu pairs at 6.13 Å and none at 7.70 Å", "energy_meV_per_magnetic_atom": 39}, {"order": "spins opposed in 2/3 of the Cu–Cu pairs at 6.13 Å and all at 7.70 Å", "energy_meV_per_magnetic_atom": 43}, {"order": "spins opposed in 2/3 of the Cu–Cu pairs at 6.13 Å and none at 7.70 Å", "energy_meV_per_magnetic_atom": 87}]}, "structure": {"cell": {"a": 6.136, "c": 7.685}, "sites": [["Cs", "1a", 0, 0, 0], ["Cs", "2d", "1/3", "2/3", 0.3244], ["Na", "2d", "1/3", "2/3", 0.8142], ["Cu", "1b", 0, 0, 0.5], ["F", "3e", 0.5, 0, 0], ["F", "6i", 0.146, 0.854, 0.6415]], "relaxed_in": "r²SCAN", "starting_structure": "a calculated one from the Alexandria database"}, "ground_state": {"method": "r²SCAN", "program": "dft", "energy_above_hull_meV_per_atom": 28}, "notes_on_the_results": {"notes": ["By their coarse meshes of k-points, the list's energies can be several meV off.", "This is the lowest state found from eight collinear starts. The list's distances and energies, per Cu, are from rougher runs with fewer k-points, on the structure to which parallel spins first relaxed. With the two compared states relaxed and with the full k-points, the best other state lies 8.0 meV per Cu higher. The best other state turns over less often than the simplest orders do, as with two layers up and two down, or unevenly, as with one spin in four. Against parallel spins, the lowest of the simplest lies at +36 meV per Cu with the full k-points. The list leaves out further states, from +98 up.", "Parallel spins gain 10.6 meV per Cu on leaving the crystal's symmetry, under which the electrons share a degenerate level's orbitals equally. That comes from filling some of those orbitals rather than others, together with the distortion, and mostly from the filling if the atoms hardly move.", "A distortion to a lower symmetry strains the crystal by up to 0.3% and shifts atoms by up to 0.09 Å, which is averaged out in the structure that is given.", "The ground state's Fermi level lies about 0.2 eV below a gap of about 1.8 eV, with 2 holes between them for every 30 atoms. The majority spin has a gap of 7.80 eV, with the Fermi level within 0.05 eV of its lower edge."]}}